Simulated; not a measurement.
{"formula": "Mg", "space_group": "P6_3/mmc", "property": "the elastic constants, and the bulk, shear and Young's moduli", "method": {"name": "small strains, starting from the crystal as relaxed in PBE+D3", "program": "our DFT code", "run_in": "PBE+D3", "as_run": ["Our DFT code strained the relaxed crystal, in PBE+D3."], "in_general": "The cell is strained slightly along each independent direction, its atoms are relaxed, and the elastic constants are read from the stresses, in the ground state's own method and magnetic order. The moduli are Hill's means for a dense polycrystal at 0 K. They say how a perfect crystal gives at first, and nothing of when it yields or breaks. Our DFT code, VASP or ABINIT gives the forces and stresses, and our own scripts fit the constants to them. Outside our DFT code they also relax the atoms, and they correct VASP's stress for its cutoff."}, "notes": ["Our DFT code strained the relaxed crystal, in PBE+D3."], "structure": {"cell": {"a": 3.138, "c": 5.094}, "sites": [["Mg", "2c", "1/3", "2/3", 0.25]], "relaxed_in": "PBE+D3", "starting_structure": "a measured one from the Crystallography Open Database"}, "values": {"bulk_modulus_in_GPa": 40, "shear_modulus_in_GPa": 21, "Young's_modulus_in_GPa": 55}, "notes_on_the_results": {"notes": ["Elastic constants in GPa (atoms relaxed under strains of about 2%, x along a and y in the plane of a and b): C₁₁ = 69.0, C₁₂ = 30.4, C₁₃ = 22.0, C₃₃ = 74.9, C₄₄ = 21.2.", "A polycrystal, by Hill's mean: bulk modulus 40.2 GPa, shear modulus 21.4 GPa, Young's modulus 54.6 GPa, Poisson's ratio 0.27."]}, "run_times": {"this_calculation": ["Our DFT code, PBE+D3 relaxation in a fixed cell for the elastic constants, 2 runs (2 atoms, 10,816 k-points, 1 step): 4 s each on 4 vCPUs (AMD EPYC).", "Our DFT code, PBE+D3 relaxation in a fixed cell for the elastic constants, 2 runs (2 atoms, 10,816 k-points): 8 s (3 steps) and 17 s (4 steps) on 16 vCPUs (AMD EPYC).", "Together these used 7.2 vCPU-minutes."]}}